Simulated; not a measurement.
{"material": "AlN with Ga on 12.5% of the cation sites and Y on 12.5% of the cation sites, stress-free", "series": ["AlN with 6 X on cation sites and 6 Y on cation sites, in a cell of 48 formula units, stress-free: the element X changes", "AlN with n Ga on cation sites and n Y on cation sites, in a cell of 48 formula units, stress-free: the number n changes", "AlN with 6 Ga on cation sites and 6 X on cation sites, in a cell of 48 formula units, stress-free: the element X changes"], "method": "Plane-wave PAW DFT in our DFT code, with static nuclei, in a neutral periodic cell of 48 formula units, Al36Ga6Y6N48. Structures were searched with the learned potential PET-MAD, which also proposed the steps, and relaxed on r²SCAN+rVV10's forces at the k-point (¼, ¼, ¼). Values in r²SCAN, PBEsol and LDA are each relaxed again in that functional, on its own lattice, and HSE06's are single points on the r²SCAN+rVV10 structures. Energies, gaps and charges are taken on four k-points that include Γ, after a search for lower electronic states, which also tries spin in the main method, and in the others if the gap is narrow. A gap is between the last filled and the first empty level there, a defect's included. The smooth cutoff is centred at 570 eV, or 510 eV in HSE06. The cell's size and c/a are free, and it keeps its hexagonal shape. The cations are in one fixed quasi-random arrangement. Coordinations are Hoppe's effective ones, with their weighted bond lengths. The dopants' and vacancies' sites aren't searched again in the reversed state, so it can differ in energy. Uniform reversal is a climbing elastic band on which the columns of atoms along c are held in step. The atoms are otherwise free. A barrier is its top over the starting state. That top wasn't tested for a second unstable direction, so a lower way may lie beside it. The polarisation is half the charge that a reversal moves along c, by Berry phases. Those phases, and the images' and the reversed state's energies, are at (¼, ¼, ¼). The steepest slope is the field along c at which the band's own path would run downhill throughout. Nothing is relaxed in a field, so it only estimates the intrinsic coercive field. Real films switch by nuclei and moving walls, at lower fields. The free path holds no atoms, and its barrier depends on the cell's size. It was searched with PET-MAD, on which its way between the saddles rests. The other methods have only the saddle that is highest in the main one.", "known_errors": ["The checks against measurements give mean differences, for r²SCAN+rVV10 unless another method is named. Our marks were set beforehand. A value's is in brackets, and changes between compositions or stresses have to be within 50% of their size, with 80% going the right way.", "The polarisation, against the remanent one of AlScN, AlBN, AlYN, AlGdN, GaScN and ZnMgO films: 7% off on 15 values (mark 10%); the changes are 37% off; 6 of 6 go the right way. This met our marks.", "The steepest slope of a uniform reversal's energy against its polarisation, in stress-free cells, against alloy films' coercive fields: 4.0 times as large on 9 values (mark 50%). This missed our marks. In clamped AlScN it's 6 times. Films switch by nuclei and moving walls.", "That slope's relative changes, against those of coercive fields: the changes are 39% off; 12 of 14 go the right way. This met our marks.", "Barriers have no measured values. Other dopants weren't checked, nor the effects of vacancies.", "VASP's r²SCAN+rVV10 differs by 1% on 6 barriers (of 228 meV per formula unit on average).", "In undoped crystals, on 24 barriers (of 409 meV per formula unit on average), the differences from the RPA are 3% for r²SCAN+rVV10, 4% for r²SCAN, 8% for PBEsol, 4% for LDA and 2% for HSE06.", "The free path is searched twice, the second time harder, and the lower sound one is kept. ", "Our DFT code warns that the Berry phases' mesh is coarse, but 2×2×4 k-points changed 7 polarisations by 0.2% at most.", "Another quasi-random arrangement of the dopants changed 12 uniform barriers by 4% on average, and 19 meV per formula unit at most."], "starting_state": {"r²SCAN+rVV10": {"a_A": 3.201, "c_A": 5.088, "c_over_a": 1.59, "mean_u": 0.3836, "least_and_most_buckling_of_a_column_A": [0.42, 0.67], "volume_per_cation_site_A3": 22.57, "by_element": {"Al": {"coordination": 4.0, "bond_A": 1.903, "bader_charge_e": 2.49}, "Y": {"coordination": 4.0, "bond_A": 2.187, "bader_charge_e": 1.96}, "Ga": {"coordination": 4.0, "bond_A": 1.967, "bader_charge_e": 1.63}, "N": {"coordination": 3.7, "bond_A": 1.923, "bader_charge_e": -2.32}}}, "gap_eV": {"r²SCAN+rVV10": 3.65, "HSE06": 4.45}}, "uniform_reversal": {"by the layered hexagonal structure": {"motion": "Each buckled layer flattens, and buckles the other way.", "barrier_meV_per_formula_unit": {"r²SCAN+rVV10": 243.8, "r²SCAN": 253.1, "PBEsol": 203.5, "LDA": 204.7, "HSE06": 239.9}, "polarisation_uC_per_cm2": {"r²SCAN+rVV10": 125.0, "r²SCAN": 124.8, "PBEsol": 124.1, "LDA": 126.1}, "steepest_slope_as_a_field_there_and_back_MV_per_cm": {"r²SCAN+rVV10": [29.1, 29.5], "r²SCAN": [30.1, 30.2], "PBEsol": [24.8, 25.2], "LDA": [25.4, 25.8]}, "reversed_state's_energy_meV_per_formula_unit": {"r²SCAN+rVV10": -1.8, "r²SCAN": -1.9, "PBEsol": -1.8, "LDA": -1.8}, "r²SCAN+rVV10": {"anions'_mean_travel_against_the_cations_A": 1.182, "effective_charge_of_an_anion_over_that_travel_e": -2.98, "images": {"charge_switched_uC_per_cm2": [0.0, 7.5, 17.9, 32.6, 54.1, 84.5, 125.5, 165.3, 195.5, 217.2, 232.1, 242.5, 250.0], "energy_meV_per_formula_unit": [0.0, 14.3, 54.3, 113.3, 179.1, 228.9, 243.8, 229.9, 180.9, 114.4, 54.4, 13.3, -1.8], "largest_force_left_eV_per_A": 0.03}}, "top": {"r²SCAN+rVV10": {"a_A": 3.385, "c_A": 4.333, "c_over_a": 1.28, "mean_u": 0.5003, "least_and_most_buckling_of_a_column_A": [-0.01, 0.01], "volume_per_cation_site_A3": 21.5, "by_element": {"Al": {"coordination": 4.4, "bond_A": 1.955, "bader_charge_e": 2.51}, "Y": {"coordination": 4.8, "bond_A": 2.211, "bader_charge_e": 1.96}, "Ga": {"coordination": 4.5, "bond_A": 2.02, "bader_charge_e": 1.68}, "N": {"coordination": 4.2, "bond_A": 1.978, "bader_charge_e": -2.34}}}, "gap_eV": {"r²SCAN+rVV10": 2.86, "HSE06": 3.59}}}}, "lowest_free_path_found": {"search": "PET-MAD relaxed 10 paths, towards 1 reversed state. The one that was kept, by its r²SCAN+rVV10 top, began as the route by the layered hexagonal structure, taken by single columns. It has 22 high summits in PET-MAD, of which r²SCAN+rVV10 refined 2.", "barrier_meV_per_formula_unit": {"r²SCAN+rVV10": 70.4, "r²SCAN": 65.9, "PBEsol": 70.2, "LDA": 74.1, "HSE06": 65.4}, "r²SCAN+rVV10": {"barrier_eV_per_cell": 3.38, "barrier_over_the_lowest_uniform_one": 0.29, "columns_at_the_top": {"under a fifth of the way": 8, "on their way": 1, "over four fifths of the way": 15}}, "top": {"r²SCAN+rVV10": {"a_A": 3.206, "c_A": 5.182, "c_over_a": 1.616, "mean_u": 0.5331, "least_and_most_buckling_of_a_column_A": [-0.72, 0.71], "volume_per_cation_site_A3": 23.07, "by_element": {"Al": {"coordination": 3.9, "bond_A": 1.895, "bader_charge_e": 2.49}, "Y": {"coordination": 4.0, "bond_A": 2.208, "bader_charge_e": 1.99}, "Ga": {"coordination": 3.9, "bond_A": 1.964, "bader_charge_e": 1.63}, "N": {"coordination": 3.7, "bond_A": 1.915, "bader_charge_e": -2.32}}}, "gap_eV": {"r²SCAN+rVV10": 3.25, "HSE06": 4.02}}}, "changes": {"from": "AlN, stress-free", "the barrier to uniform reversal by the layered hexagonal structure, in meV per formula unit": {"r²SCAN+rVV10": 17.6, "r²SCAN": 18.3, "PBEsol": 9.0, "LDA": 10.6, "HSE06": 16.3, "methods_agree_on_the_sign": "yes"}, "the barrier on the lowest free path found, in meV per formula unit": {"r²SCAN+rVV10": -24.6, "r²SCAN": -25.5, "PBEsol": -22.3, "LDA": -21.9, "HSE06": -26.6, "methods_agree_on_the_sign": "yes"}, "the polarisation that reverses by the layered hexagonal structure, in μC/cm²": {"r²SCAN+rVV10": -10.0, "r²SCAN": -9.9, "PBEsol": -9.7, "LDA": -9.9, "methods_agree_on_the_sign": "yes"}}, "r²SCAN+rVV10_structure_at_the_top_by_the_layered_hexagonal_structure": {"cell_A": [[10.156, 0.0, 0.0], [0.0, 11.727, 0.0], [0.0, 0.0, 8.667]], "fractional_positions": {"Al": "0.9958 0.0069 0.9682; 0.1561 0.2470 0.9725; 0.9977 0.1624 0.2235; 0.1642 0.4106 0.2118; 0.9960 0.0032 0.4737; 0.1570 0.2472 0.4699; 0.9985 0.1650 0.7180; 0.1596 0.4098 0.7309; 0.9983 0.4996 0.9579; 0.0020 0.6715 0.2329; 0.1616 0.9270 0.2301; 0.0000 0.4991 0.4832; 0.1611 0.7604 0.4760; 0.9949 0.6656 0.7097; 0.1622 0.9265 0.7124; 0.3254 0.1686 0.2280; 0.5022 0.4042 0.2223; 0.5069 0.2416 0.4700; 0.3373 0.4924 0.9668; 0.5039 0.7569 0.9546; 0.4988 0.9295 0.2239; 0.5004 0.7621 0.4860; 0.5010 0.9252 0.7180; 0.8372 0.2440 0.9603; 0.6738 0.1564 0.2317; 0.6712 0.9963 0.4725; 0.8350 0.2456 0.4800; 0.6745 0.1581 0.7091; 0.8350 0.4140 0.7197; 0.6675 0.5042 0.9551; 0.8341 0.7510 0.9594; 0.8401 0.9190 0.2258; 0.6704 0.4983 0.4850; 0.8371 0.7538 0.4809; 0.6685 0.6716 0.7182; 0.8360 0.9176 0.7159", "Y": "0.1582 0.7551 0.9650; 0.5047 0.2416 0.9687; 0.3328 0.6651 0.2217; 0.3326 0.4910 0.4792; 0.8392 0.4131 0.2201; 0.6683 0.6736 0.2220", "Ga": "0.3284 0.0043 0.9723; 0.3322 0.0042 0.4703; 0.3264 0.1671 0.7157; 0.5066 0.4110 0.7204; 0.3346 0.6704 0.7210; 0.6748 0.9929 0.9695", "N": "0.9986 0.0039 0.2233; 0.1559 0.2483 0.2212; 0.9977 0.1641 0.4758; 0.1455 0.4044 0.4753; 0.9961 0.0028 0.7191; 0.1597 0.2477 0.7219; 0.9965 0.1673 0.9664; 0.1601 0.4123 0.9660; 0.0235 0.5138 0.2208; 0.1510 0.7663 0.2379; 0.9986 0.6646 0.4798; 0.1598 0.9250 0.4747; 0.0007 0.5000 0.7211; 0.1567 0.7586 0.7058; 0.9786 0.6565 0.9644; 0.1591 0.9374 0.9687; 0.3304 0.0043 0.2264; 0.5054 0.2388 0.2350; 0.3277 0.1747 0.4626; 0.5224 0.4030 0.4741; 0.3313 0.0007 0.7169; 0.5050 0.2382 0.7034; 0.3117 0.1658 0.9812; 0.5074 0.4268 0.9667; 0.3347 0.4712 0.2061; 0.4963 0.7760 0.2204; 0.3338 0.6848 0.4856; 0.5031 0.9236 0.4772; 0.3280 0.4906 0.7371; 0.5054 0.7603 0.7208; 0.3508 0.6599 0.9579; 0.4992 0.9220 0.9648; 0.6704 0.9955 0.2299; 0.8341 0.2299 0.2258; 0.6733 0.1598 0.4743; 0.8353 0.4161 0.4869; 0.6713 0.9961 0.7125; 0.8341 0.2474 0.7148; 0.6905 0.1530 0.9667; 0.8331 0.4117 0.9533; 0.6495 0.4917 0.2206; 0.8538 0.7614 0.2269; 0.6656 0.6693 0.4880; 0.8368 0.9171 0.4739; 0.6720 0.5037 0.7204; 0.8350 0.7536 0.7139; 0.6686 0.6724 0.9528; 0.8416 0.9122 0.9682"}}, "run_times": ["one route's r²SCAN+rVV10 relaxations and elastic bands in our DFT code, with starts and steps from PET-MAD (96 atoms): 762 s on 8 vCPUs (AMD EPYC 9755).", "a search for paths with PET-MAD, and its r²SCAN+rVV10 saddles in our DFT code, 2 runs (96 atoms): 2,852 to 5,550 s each on 16 vCPUs (AMD EPYC 9755, Intel Xeon 6975P-C).", "r²SCAN+rVV10 single points in our DFT code, with a search for lower electronic states and Bader charges (96 atoms): 731 s on 8 vCPUs (AMD EPYC 9755).", "the phases, bands and saddle relaxed again in r²SCAN, in our DFT code, with steps from PET-MAD (96 atoms): 351 s on 8 vCPUs (AMD EPYC 9755).", "r²SCAN single points in our DFT code, with a search for lower electronic states (96 atoms): 278 s on 8 vCPUs (AMD EPYC 9755).", "the phases, bands and saddle relaxed again in PBEsol, in our DFT code, with steps from PET-MAD (96 atoms): 344 s on 8 vCPUs (AMD EPYC 9755).", "PBEsol single points in our DFT code, with a search for lower electronic states (96 atoms): 103 s on 8 vCPUs (AMD EPYC 9755).", "the phases, bands and saddle relaxed again in LDA, in our DFT code, with steps from PET-MAD (96 atoms): 380 s on 8 vCPUs (AMD EPYC 9755).", "LDA single points in our DFT code, with a search for lower electronic states (96 atoms): 55 s on 8 vCPUs (AMD EPYC 9755).", "HSE06 single points in our DFT code, with a search for lower electronic states (96 atoms): 37 s on one H100.", "r²SCAN+rVV10 single points in our DFT code, with a search for lower electronic states and Berry phases (96 atoms): 427 s on 8 vCPUs (AMD EPYC 9755).", "r²SCAN single points in our DFT code, with a search for lower electronic states and Berry phases (96 atoms): 493 s on 8 vCPUs (AMD EPYC 9755).", "PBEsol single points in our DFT code, with a search for lower electronic states and Berry phases (96 atoms): 102 s on 8 vCPUs (AMD EPYC 9755).", "LDA single points in our DFT code, with a search for lower electronic states and Berry phases (96 atoms): 158 s on 8 vCPUs (AMD EPYC 9755)."]}